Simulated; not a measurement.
{"formula": "MgHgSe2", "space_group": "P1", "property": "lattice thermal conductivity", "of": {"temperature_K": 600}, "method": {"name": "the phonons' Boltzmann equation with three-phonon, four-phonon and isotope scattering, and wave-like tunnelling between branches, on forces from r²SCAN+rVV10", "program": "The DFT code, phono3py 4.13 and FourPhonon 1.3, with our own scripts for the force constants", "known_error": "In our tests near 300 K, some in PBEsol, crystals that were too anharmonic for this method or had imaginary modes came out at 0.3 to 4 times the measured value."}, "notes": ["Mg and Hg are ordered here on sites with like surroundings, over which a real sample may mix them at random. The conductivity is the ordered model's. Scattering by disorder is left out, so the disordered alloy's may be several times lower, above all where it mixes unlike masses.", "An element's sites are numbered in the order in which the structure lists them.", "Wavevectors q are in the reciprocal axes of the conventional cell.", "The values leave out spin–orbit coupling.", "The remaining notes are on the crystal's structure and ground state.", "The gap in r²SCAN+rVV10 is typically 20 to 30% too narrow, by our tests."], "caution": "Some of these results are doubtful; see the notes after them.", "values": {"conductivity_W_per_m_K": null}, "structure": {"cell": {"a": 4.01, "b": 6.651, "c": 8.079, "alpha": 89.31, "beta": 77.07, "gamma": 87.2}, "sites": [["Mg", "1a", 0, 0, 0], ["Mg", "1a", 0.3419, 0.4776, 0.3008], ["Hg", "1a", 0.7243, 0.5425, 0.8002], ["Hg", "1a", 0.8851, 0.0084, 0.5221], ["Se", "1a", 0.2392, 0.6873, 0.576], ["Se", "1a", 0.4834, 0.7513, 0.0763], ["Se", "1a", 0.5816, 0.1691, 0.8182], ["Se", "1a", 0.8788, 0.2402, 0.2658]], "relaxed_in": "r²SCAN+rVV10", "starting_structure": "a calculated one from the Alexandria database"}, "ground_state": {"method": "r²SCAN+rVV10", "program": "dft", "energy_above_hull_meV_per_atom": 69, "magnetic_order": "none"}, "notes_on_the_results": {"notes": ["The conductivity isn't settled, since in displacements as large as thermal motion's at 600 K the cubic forces are 34.4% of the harmonic ones, and we trust force constants of the lattice at rest only up to 30%. The fitted force constants give no imaginary phonon.", "Its phonons' widths are on average 12.5% of their frequencies, where we trust this perturbation theory only up to 8%. Without four-phonon scattering, whose calculated rates are unsure once they are so high, the mean width would be 7.5%. The solution itself came to 0.40 W/(m K), as a mean over directions. That and the figures below may be far off, and count as no values. In our tests, crystals that were too anharmonic mostly came out at 0.4 to 0.9 times their measured conductivities, but CuI at 4 times. The force constants were fitted to the forces in 296 randomly displaced supercells, with Born charges found by perturbation theory with r²SCAN.", "By direction, the solution came to 0.55 W/(m K) along a, 0.32 along b and 0.33 along c, and its principal values are 0.29, 0.35 and 0.55. The lowest lies 41° from b.", "The heat capacity is 1.56 MJ/(m³ K). In displacements as large as classical thermal motion's, the cubic forces are 34% of the harmonic ones. The strongest bonds set that figure, which says little of a loosely held atom. Over all the modes, most of which carry little heat, the phonons' widths are on average 12.5% of their frequencies, and would be 7.5% without four-phonon scattering. Four-phonon collisions make 40% of the scattering of those that carry the heat.", "Half of the heat is carried by phonons below 43 cm⁻¹, and nine tenths below 114, in a spectrum that reaches 329. Half is carried by free paths of over 2.0 nm, in modes that hold 2.4% of the heat capacity. Half is carried by phonons that are faster than 1.3 km/s, and half by those that live longer than 1.3 ps. These medians follow whichever modes still carry the heat, so more scattering can raise them.", "By frequency, in steps of 20 cm⁻¹ from zero, the shares of the heat are 32, 16, 16, 15, 7, 4, 2, 1, 1 and 0%, with 5% above 200. By branch, counted from the lowest at each wavevector, the first 6 carry 18, 17, 5, 5, 5 and 5%, and the other 18 together 45%.", "These are the 8 modes with the largest shares of the heat on this mesh of 1,377 wavevectors, each with its number of equivalent wavevectors, its frequency, speed and lifetime, and their joint share: branch 1 at q = (1/17, 0, 0), ×2, 4 cm⁻¹, 2.0 km/s, 26 ps, 2.3%; branch 2 at q = (0, 0, 1/9), ×2, 9 cm⁻¹, 1.9 km/s, 30 ps, 2.1%; branch 2 at q = (1/17, 0, 0), ×2, 7 cm⁻¹, 1.3 km/s, 46 ps, 1.8%; branch 1 at q = (0, 0, 1/9), ×2, 5 cm⁻¹, 1.3 km/s, 49 ps, 1.7%; branch 2 at q = (0, 1/9, 0), ×2, 7 cm⁻¹, 1.4 km/s, 29 ps, 1.6%; branch 2 at q = (1/17, 0, 1/9), ×2, 10 cm⁻¹, 1.9 km/s, 15 ps, 1.3%; branch 1 at q = (1/17, 0, 1/9), ×2, 8 cm⁻¹, 1.6 km/s, 22 ps, 1.2%; branch 1 at q = (0, 1/9, 0), ×2, 6 cm⁻¹, 1.3 km/s, 19 ps, 0.9%. The modes nearest Γ also stand for the longer waves that the mesh misses, so their shares, and those of the lowest frequencies, depend on the mesh. The four-phonon rates are sampled at random, so the lifetime and share of a mode that is scattered mostly that way can be far off.", "It would be 59% higher without four-phonon scattering, the same with one isotope of each element, and 1% lower by relaxation times, which treat every collision as resisting the flow. Tunnelling between modes gives 43% of it, or 0.17 W/(m K), which is left out of the shares of the heat above. Our own correction for the longest sound waves, which phono3py's mesh samples poorly, gives 5% of the conductivity. In grains of 100 nm, whose walls scatter every phonon, it is 0.38 W/(m K), or 95% as much. That includes 0.17 W/(m K) of tunnelling, which was calculated again with the walls' scattering added to the modes' widths. Of the heat in those grains, tunnelling aside, half is carried below 50 cm⁻¹ and nine tenths below 121, and the lowest three branches carry 36%. With tunnelling, the conductivity within such a grain is 0.53 W/(m K) along a, 0.30 along b and 0.30 along c. Tunnelling isn't calculated again for the mean values without four-phonon scattering and with one isotope of each element, but is held at 0.17 W/(m K).", "By the fitted force constants, the lowest optical mode at Γ is 22 cm⁻¹, with 80% of its kinetic energy on Hg (41% on Hg1 and 39% on Hg2) and 19% on Se; and the lowest mode of the waves that double the cell, at q = (0, 0, 1/2), is 16 cm⁻¹, moving the atoms mostly along a, with 60% of its kinetic energy on Hg (58% on Hg1) and 36% on Se (12% on Se3 and 11% on Se2). Under 40 cm⁻¹ the fit can be off by tens of cm⁻¹, and can hide a weak instability. A mode can be low because its atoms are heavy, so these shares needn't show which atom is held most loosely.", "At 600 K its phonons are strongly damped. Heat then also shifts their frequencies, which is left out, and can change the value by a third or more.", "A separate calculation of its harmonic spectrum, by frozen waves, found no imaginary mode at its own wavevectors.", "The remaining notes are on the crystal's structure and ground state.", "Another structure of this formula, one from Alexandria in space group Pmn2_1, lies 34 meV per atom below the crystal."]}, "run_times": {"this_property": ["Drawing of randomly displaced supercells: 2 s on 4 vCPUs (Intel Xeon).", "r²SCAN+rVV10 single point, 186 runs: from 6 s (40 atoms, 6 k-points) to 50 s (40 atoms, 12 k-points) on 16 vCPUs, summing to 54 min.", "r²SCAN+rVV10 single point, 114 runs: from 19 s (24 atoms, 2×2×2 k-mesh) to 66 s (40 atoms, 4 k-points) on 4 vCPUs (Intel Xeon), summing to 81 min.", "r²SCAN DFPT permittivity and Born charges with their ground state (8 atoms, 108 k-points, further k-points of its own for the field's response): 40 s on 16 vCPUs (AMD EPYC).", "phono3py and FourPhonon, phonon Boltzmann transport with three-phonon scattering and randomly sampled four-phonon processes, after a fit of force constants to given forces (8 atoms, 1,377 three-phonon q-points): 11 min on 16 vCPUs (AMD EPYC).", "Together these used 23 vCPU-hours."]}}